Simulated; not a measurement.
{"formula": "Ba3MgSb2O9", "space_group": "P6_3/mmc", "property": "point defect", "of": {"defect": "Mg on Ba's site", "site": ["Ba", "4f", "1/3", "2/3", 0.0891]}, "method": {"name": "HSE06 supercell at one k-point, with the atoms held where r²SCAN left them after a search in PBEsol, and corrected for its size", "program": "VASP 6.6.1, with our DFT code for the band gap and the permittivities, and pydefect 0.10.1 for the correction", "known_error": "This sort of defect wasn't checked systematically, but donors' levels deeper than 0.1 eV were 0.3 eV from measured ones on average, and anion vacancies' 0.5 eV; it binds localised holes less deeply than our study in r²SCAN, by up to 2 eV in the widest gaps."}, "notes": ["VASP then ran HSE06 on four of the defect's structures and on the perfect cell, with the atoms held. Those are the states that were stable in r²SCAN or might become so, and the hybrid hasn't tested any other charge. The valence-band top is the perfect cell's highest level, moved by r²SCAN's step from its k-point to the true top, and the gap of 4.8 eV is HSE06's by our DFT code. These values leave out spin–orbit coupling, which hardly changes the ground state's gap.", "An electron that might trap itself beside it wasn't sought.", "The remaining notes are on the crystal's structure and ground state.", "The gap in r²SCAN is typically 20 to 30% too narrow, by our tests."], "caution": "Some of these results are doubtful; see the notes after them.", "structure": {"cell": {"a": 5.859, "c": 14.459}, "sites": [["Ba", "2b", 0, 0, 0.25], ["Ba", "4f", "1/3", "2/3", 0.0891], ["Mg", "2a", 0, 0, 0], ["Sb", "4f", "1/3", "2/3", 0.6512], ["O", "6h", 0.5185, 0.037, 0.25], ["O", "12k", 0.1692, 0.3384, 0.5837]], "relaxed_in": "r²SCAN", "starting_structure": "a measured one from the Crystallography Open Database"}, "values": {"stable_charges": null, "transition_levels": null}, "ground_state": {"method": "r²SCAN", "program": "our DFT code", "energy_above_hull_meV_per_atom": 0, "magnetic_order": "none"}, "notes_on_the_results": {"notes": ["Charges from +2 to −2 were calculated, in a supercell of 90 atoms whose images lie 10.1 Å apart. There, at one mean-value k-point, away from Γ, VASP relaxed 19 defect structures with PBEsol, and then, with r²SCAN, the best at each charge that the defect held. A relaxation stops, often at its first step in the second functional, once it is predicted to gain under 4 meV more in the first or 8 meV in the second, and that gain is counted. One that runs out of steps may have up to 50 meV left. The size correction (after Kumagai and Oba) uses a static permittivity of 16 to 20 by axis. Of two sites it is on the one that is lowest at a charge of 0, by 0.19 eV in PBEsol. Its other charges were started only there, and on another site its levels may differ.", "Its levels in HSE06 aren't settled, since the study in r²SCAN, with self-interaction taken out, traps a hole on it, and the hybrid binds it less than that study does, and by under 0.6 eV if at all, on a structure from that study.", "Counting from the valence-band top, the study from r²SCAN's energies, in the same gap, has (+1/0) at 0.67 eV; (0/−2) at 4.15 eV. That study's energy at a charge of +1 isn't plain r²SCAN's, whose self-interaction tends to spread a carrier. The trapped hole's energy is taken from its orbital, as calculated in the same structure without that carrier.", "These further numbers aren't settled. By HSE06's own states, at +1, 0, −1 and −2, (+1/0) lies 0.22 eV above the valence-band top, and (0/−2) lies 0.68 eV below the conduction-band bottom."]}, "run_times": {"this_property": ["Our DFT code, HSE06 single point with band energies (30 atoms, 32 k-points, bands at 1 k-point): 1.9 min on 16 vCPUs (AMD EPYC).", "Our DFT code, r²SCAN single point with band energies (30 atoms, 50 k-points, bands at 4 k-points): 24 s on 4 vCPUs (AMD EPYC).", "Our DFT code, r²SCAN DFPT Γ-point phonons, permittivity and Born charges with their ground state (30 atoms, 32 k-points, further k-points of its own for the field's response): 2.5 min on 16 vCPUs (Intel Xeon).", "pydefect, finite-size charge corrections, 28 runs: 2 to 6 s each on 4 vCPUs, summing to 88 s.", "Its runs, timed or not, include those on the perfect crystal, and the semilocal search for the defect's structures."]}}